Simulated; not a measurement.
{"formula": "InPuSn2Cl8", "space_group": "P-1", "property": "Bader charges", "method": {"name": "r²SCAN+U (U = 1 eV on Pu), with Bader's analysis of the density", "program": "our DFT code", "known_error": "In our tests on over 100 crystals, our DFT code's and VASP's mean charges of an element differed by 0.01 e in the median, and by about 0.3 e at most, in perchlorates, where our DFT code's match a calculation with all the electrons."}, "notes": ["A Bader charge is not an oxidation state: in a salt it's usually smaller, and in an alloy it also counts how the atoms share the space.", "Our own script averages the atoms' charges, and gives any maximum of the density on a bond between two like atoms of a non-metal or metalloid to those atoms.", "The values leave out spin–orbit coupling.", "The remaining notes are on the crystal's structure and ground state.", "r²SCAN+U can choose the wrong magnetic order, or give one to a crystal that really has none."], "caution": "The crystal's structure or ground state is in some doubt; see the notes after the results.", "values": {"mean_charges_e": {"In": 0.84, "Pu": 2.08, "Sn": 1.35, "Cl": -0.7}, "mean_basin_volumes_Å3": {"In": 32.5, "Pu": 20.9, "Sn": 26.0, "Cl": 33.8}}, "structure": {"cell": {"a": 6.196, "b": 6.773, "c": 9.24, "alpha": 85.88, "beta": 87.06, "gamma": 89.41}, "sites": [["In", "1a", 0, 0, 0], ["Pu", "1b", 0, 0, 0.5], ["Sn", "2i", 0.5147, 0.4988, 0.2462], ["Cl", "2i", 0.2196, 0.8248, 0.2812], ["Cl", "2i", 0.2631, 0.8688, 0.7161], ["Cl", "2i", 0.2568, 0.3375, 0.4612], ["Cl", "2i", 0.267, 0.3675, 0.068]], "relaxed_in": "r²SCAN+U (U = 1 eV on Pu)", "starting_structure": "a calculated one from the Alexandria database"}, "ground_state": {"method": "r²SCAN+U", "program": "our DFT code", "energy_above_hull_meV_per_atom": 57, "magnetic_order": "ferromagnetic", "kind_of_order_is_decided_in_this_method": false}, "notes_on_the_results": {"notes": ["The basins leave out 3% of the cell, where the density is under 0.001 electrons per bohr³.", "The remaining notes are on the crystal's structure and ground state.", "The ground state's moments on plutonium are the spins alone, without the orbital moments that spin–orbit coupling brings. The real moments on plutonium, and their order, may be quite different, or they may vanish.", "The magnetic order is undecided, since the lowest states are too close to rank with confidence.", "The gap depends on the order: in r²SCAN+U and on the same k-points, another state, with opposed spins and no net moment, has a gap that is 0.08 eV wider."]}, "run_times": {"this_property": ["Our DFT code, r²SCAN+U single point with Bader charges (12 atoms, 96 k-points, spin-polarised): 50 s on 16 vCPUs (Intel Xeon)."]}}